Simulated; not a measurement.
{"series": "Guests put into the same voids of amorphous Ru₅₀Ta₅₀, in which only the guest changes", "guest": "Re", "host": "amorphous Ru₅₀Ta₅₀", "what": "One extra Re atom, put in turn into each cell's roomiest void and the roomiest that lies 4.5 Å or more from that, and the lowest way that was found out of the place in which it comes to rest. That can be the site of a host atom, which it has pushed away. These are single hops, often uphill or with neighbours moving too, and not a path across the film.", "method": "Plane-wave PAW DFT in our DFT code, in neutral cells at the host's own lattice, with a Gaussian smearing of 0.1 eV and no vibrational terms. r²SCAN relaxed the atoms to about 0.025 eV/Å, and ran climbing-image elastic bands to 0.06, at the one k-point (¼, ¼, ¼) and without the program's default test that a top has only one unstable direction. Its energies are single points with a search for lower electronic states, on a shifted 2×2×2 mesh, with a smooth cutoff centred on 510 eV, and are extrapolated to no smearing. PBEsol and RPBE have the same structures, scaled to the host's volume in that functional, with no relaxation or search of their own, so a very low barrier can come out negative. They start from r²SCAN's state, or for a foreign guest from V to Ni afresh, with a moment on it.", "search": "The learned potential PET-MAD-S 1.6 let the guest fall, up to six times, to any lower state that it found within 2 Å or behind a barrier under 0.3 eV. It then pulled it in up to 16 directions until it rested in a well 2 Å or more away, and relaxed up to six of those paths. r²SCAN ran up to four of the lowest. From r²SCAN's start, another learned potential then made bands to up to 32 points around the guest, and r²SCAN ran up to three of the lowest. Where r²SCAN met a lower start, both searches proposed again from there, for up to six rounds in all. r²SCAN's lowest band from the last start that moves the guest 1.8 Å or more is given, with any that ends in a well preferred. In 1 of the voids a like guest's result pointed to a much lower path or site, so its path, or its whole structure with this guest in its place, was tried too, with more rounds from any lower start. ", "definitions": "The solution energy is the cell's with the guest, less the host's and that of an atom of the guest's element. Where the host relaxed to a lower state once the guest was taken out, that state is the reference (host_settled_by_eV). The barrier is the path's top over its start, and the top over the element is the sum of those two. Any settling of the glass along the path counts in its top and end. An element's reference is its crystal, relaxed in each functional: hexagonal close-packed Re. A rate is (kT/h) exp(−barrier/kT), with that prefactor assumed, for a guest that is already at the start. It ignores the hop back, and so is no rate of diffusion. Neighbours lie within 0.45 Å of the sum of the two covalent radii. Charges and volumes are Bader's, and are null where the program warned of unstable basins at or beside the guest, and for Be, whose charges proved erratic. Moments are Hirshfeld's, and in a host that is otherwise no magnet a small one on the cell alone may be an artefact. atoms_near lists those within 3.6 Å of the guest, by their x, y and z from it in Å. band is at the one k-point, and gives each image's distance of the guest from its start in Å, and its energy in eV. Of the other bands, an unfinished one was usually stopped as too high, so its top is no saddle, and one to no well ends under 0.05 eV below its top. band's_warnings are the program's own codes. estimated_change_at_a_relaxed_volume_eV comes from the pressures and the bulk modulus, and isn't included in any value.", "lab_check": "This missed its check. In 16 scored cases in glasses of metals alone, the main method's mean barrier was on average 48% from the measured activation energy of diffusion (Hahn et al., 1987; Dörner and Mehrer, 1991; Sharma et al., 1994; Faupel et al., 2003; Rigoni et al., 2024), and too low in all, where our mark was 20%. So these single hops' barriers and rates shouldn't be taken for those of long-range diffusion. Changes between guests in one glass were off by a mean of 0.18 eV, or 65% of their measured size, and 8 of the 8 over 0.3 eV had the right sign. Ag's mean barrier in CuZr was 32% over a doubtful measurement that we had set aside beforehand. No solution energy was checked.", "known_errors": "Sites differ, so in nitrides and carbides a case's mean solution energy has a standard error of about 0.24 eV (34% of its typical size), and its mean barrier one of 0.23 eV (18%). In other hosts those are 0.16 eV (26%) and 0.18 eV (16%). A missed path leaves a barrier too high, and a missed site leaves a solution energy too high and usually its barrier too low. A settling of the glass that no run exposed counts as binding, and leaves a solution energy too low. The later rounds of the search lowered the first round's top by over 0.1 eV in 161 of 791 voids. In 5% of hops the motion across the top is chiefly the host's, so the barrier of the guest's own step may differ. In 15 cases, a search twice as hard from another seed moved 90 solution energies by a mean of 0.24 eV (31% of their mean size): 22 down and 14 up by over 0.1 eV, and at worst by 2.0. It moved 88 barriers by a mean of 0.29 eV (22% of their mean size): 22 down and 24 up by over 0.1 eV, and at worst by 2.5. It moved those 15 cases' mean barriers by a mean of 0.16 eV (12% of their mean size). Going from the one k-point to the mesh moved 1309 barriers of voids and vacancies by a mean of 0.05 eV (5% of their mean size), and a 3×3×3 mesh then moved 16 voids' barriers by a mean of 0.02 eV (1% of their mean size). VASP's r²SCAN, on the same structures, differed from 23 barriers by a mean of 0.005 eV (0.5% of their mean size). The test of a top's order left 13 voids' barriers unchanged, 12 of them in metallic glasses. Three more, in trial cells of nitrides, gave no comparison, as the repeat found a lower start. No larger cell was tried.", "the_host": {"cells": "3 periodic cells with no surface, chosen from four or five for a low energy and no strong Bragg peak, though so small a cell can be partly ordered or demixed. Learned potentials quenched them from the melt (NEP89, under 1 GPa, at about 9 K/ps; PET-MAD-S 1.6 at about 60 and 70 K/ps). The learned PET-MAD-S 1.6 annealed each briefly and kept whichever of 550 or more local disturbances, swaps of unlike atoms among them, lowered it, and r²SCAN relaxed it to about zero stress. Such a glass can still settle further, and a deposited film can be more porous, less pure or crystalline.", "atoms_in_a_cell": {"Ru": 50, "Ta": 50}, "in_r²SCAN_without_spin": {"density_g_cm3": 14.5, "one_cell's_rough_bulk_modulus_GPa": 250, "states_at_the_Fermi_level_per_eV_and_atom": 0.72, "mean_Bader_charges_e": {"Ru": -1.0, "Ta": 1.0}}}, "over_the_voids": {"solution_energy_eV": {"count": 6, "mean": {"r²SCAN": 0.26, "PBEsol": 0.28, "RPBE": 0.28}, "r²SCAN's_range": [-0.17, 0.98], "r²SCAN's_standard_error": 0.18, "methods'_agreement_beyond_0.05_eV": {"on_each_member's_sign": {"agree": 4, "disagree": 0, "too_close_to_tell": 2}, "on_each_pair's_order": {"agree": 14, "disagree": 0, "too_close_to_tell": 1}}}, "barrier_eV": {"count": 6, "mean": {"r²SCAN": 1.65, "PBEsol": 1.62, "RPBE": 1.51}, "r²SCAN's_range": [0.57, 2.36], "r²SCAN's_standard_error": 0.32, "methods'_agreement_beyond_0.05_eV": {"on_each_member's_sign": {"agree": 6, "disagree": 0}, "on_each_pair's_order": {"agree": 15, "disagree": 0}}}, "top_over_the_element_eV": {"count": 6, "mean": {"r²SCAN": 1.91, "PBEsol": 1.89, "RPBE": 1.79}, "r²SCAN's_range": [1.25, 2.35], "r²SCAN's_standard_error": 0.17, "methods'_agreement_beyond_0.05_eV": {"on_each_member's_sign": {"agree": 6, "disagree": 0}, "on_each_pair's_order": {"agree": 14, "disagree": 0, "too_close_to_tell": 1}}}}, "voids": [{"cell": 1, "solution_energy_eV": {"r²SCAN": -0.1, "PBEsol": -0.14, "RPBE": -0.05}, "barrier_eV": {"r²SCAN": 2.1, "PBEsol": 2.02, "RPBE": 1.9}, "top_over_the_element_eV": {"r²SCAN": 2.0, "PBEsol": 1.89, "RPBE": 1.85}, "end_over_start_eV": {"r²SCAN": 1.42, "PBEsol": 1.54, "RPBE": 1.31}, "log10_of_the_hop's_rate_per_s": {"100 °C": {"r²SCAN": -15.5, "PBEsol": -14.4, "RPBE": -12.8, "spread": 2.7}, "400 °C": {"r²SCAN": -2.6, "PBEsol": -2.0, "RPBE": -1.1, "spread": 1.5}}, "in_r²SCAN": {"start's_distance_from_the_void_Å": 1.0, "at_the_start": {"neighbours": {"Ru": {"count": 7, "shortest_Å": 2.39, "mean_Å": 2.82}, "Ta": {"count": 7, "shortest_Å": 2.59, "mean_Å": 2.98}}, "charge_e": -0.53, "volume_Å³": 17.4, "moment_μB": 0.0, "atoms_near": "Ru 1.32 -1.63 1.14; Ta -1.52 1.82 -1.04; Ru -1.44 -0.90 -2.11; Ta 0.87 0.36 -2.55; Ta -0.95 -0.89 2.44; Ru -2.75 -0.54 0.31; Ru 2.11 1.77 -0.66; Ru 0.97 0.89 2.51; Ta -1.17 -2.74 0.07; Ta 0.18 2.87 0.94; Ru -1.80 1.57 1.96; Ru 0.98 -2.40 -1.69; Ta 2.96 -1.07 -0.94; Ta 3.19 0.44 1.44"}, "host_atoms_displaced_over_1_Å_at_the_start": {}, "rise_in_the_cell's_pressure_on_insertion_GPa": 1.94, "estimated_change_at_a_relaxed_volume_eV": {"solution_energy": -0.07, "barrier": -0.06}, "at_the_top": {"neighbours": {"Ru": {"count": 6, "shortest_Å": 2.45, "mean_Å": 2.9}, "Ta": {"count": 6, "shortest_Å": 2.58, "mean_Å": 3.01}}, "charge_e": -0.47, "volume_Å³": 18.9, "moment_μB": 0.0, "atoms_near": "Ru -1.31 -2.07 0.09; Ru 0.00 0.46 2.50; Ta 1.08 1.09 -2.07; Ta 1.75 1.87 0.71; Ta -2.61 0.89 0.01; Ru -1.76 -0.26 -2.20; Ta 0.66 -2.01 2.07; Ru 0.32 -2.00 -2.28; Ru 2.62 -0.23 1.89; Ru -1.18 2.53 -1.69; Ta -0.93 3.21 1.11; Ru 2.66 -2.35 0.31"}, "moving_most_across_the_top": "the guest", "at_the_end": {"neighbours": {"Ru": {"count": 5, "shortest_Å": 2.46, "mean_Å": 2.81}, "Ta": {"count": 6, "shortest_Å": 2.52, "mean_Å": 2.8}}, "charge_e": -0.72, "volume_Å³": 18.4, "moment_μB": 0.0}, "jump_Å": 2.98, "neighbours_left_behind": 9, "other_atoms_that_moved_over_1_Å": ["Ru 1.3"], "band": [[0.0, 0.0], [0.1, 0.16], [0.4, 0.37], [0.8, 0.38], [0.9, 0.38], [1.0, 0.3], [1.3, 0.85], [2.1, 1.99], [2.7, 1.61], [2.9, 1.37], [3.0, 1.32]], "other_bands'_tops_eV": ["1.99", "2.49", "2.47 (unfinished)", "2.83 (unfinished)"], "moved_with_spin": false, "rise_in_the_cell's_pressure_from_start_to_top_GPa": 0.63}}, {"cell": 1, "took_the_site_of_a_host_atom": "Ru", "solution_energy_eV": {"r²SCAN": 0.36, "PBEsol": 0.37, "RPBE": 0.38}, "barrier_eV": {"r²SCAN": 1.88, "PBEsol": 1.87, "RPBE": 1.78}, "top_over_the_element_eV": {"r²SCAN": 2.24, "PBEsol": 2.24, "RPBE": 2.16}, "end_over_start_eV": {"r²SCAN": 1.61, "PBEsol": 1.66, "RPBE": 1.58}, "log10_of_the_hop's_rate_per_s": {"100 °C": {"r²SCAN": -12.5, "PBEsol": -12.4, "RPBE": -11.2, "spread": 1.3}, "400 °C": {"r²SCAN": -0.9, "PBEsol": -0.9, "RPBE": -0.2, "spread": 0.7}}, "in_r²SCAN": {"start's_distance_from_the_void_Å": 1.9, "at_the_start": {"neighbours": {"Ru": {"count": 7, "shortest_Å": 2.71, "mean_Å": 3.0}, "Ta": {"count": 7, "shortest_Å": 2.56, "mean_Å": 2.92}}, "charge_e": -0.74, "volume_Å³": 19.3, "moment_μB": 0.0, "atoms_near": "Ta 1.70 1.88 -0.32; Ta -2.55 -0.42 0.03; Ru -1.18 -0.52 -2.38; Ta 1.04 -2.36 0.99; Ru 2.78 -0.59 -0.31; Ta -1.31 2.62 -0.02; Ru -1.03 -1.57 2.24; Ru -1.27 -2.68 -0.80; Ru 1.26 -2.33 -1.66; Ru 0.44 2.36 2.02; Ta -1.58 1.02 2.52; Ta 1.57 0.07 -2.75; Ru -0.19 2.15 -2.38; Ta 2.23 0.39 2.36"}, "host_atoms_displaced_over_1_Å_at_the_start": {"Ru": 2}, "rise_in_the_cell's_pressure_on_insertion_GPa": 2.32, "estimated_change_at_a_relaxed_volume_eV": {"solution_energy": -0.1, "barrier": -0.05}, "at_the_top": {"neighbours": {"Ru": {"count": 6, "shortest_Å": 2.67, "mean_Å": 2.94}, "Ta": {"count": 6, "shortest_Å": 2.6, "mean_Å": 2.71}}, "charge_e": -0.91, "volume_Å³": 18.5, "moment_μB": 0.0, "atoms_near": "Ta 0.72 -2.48 -0.28; Ta 2.41 0.04 1.09; Ta -1.99 0.90 1.52; Ru -0.54 -0.62 -2.54; Ta 1.38 1.60 -1.65; Ru -1.45 -1.89 1.25; Ru 0.10 2.60 0.86; Ta -2.50 -0.71 -0.98; Ta -1.48 2.17 -1.21; Ru 2.44 -0.81 -1.50; Ru -0.16 0.23 3.24; Ru 1.25 -1.94 2.41"}, "moving_most_across_the_top": "Ru, 2.7 Å from the guest", "at_the_end": {"neighbours": {"Ru": {"count": 5, "shortest_Å": 2.68, "mean_Å": 2.99}, "Ta": {"count": 8, "shortest_Å": 2.52, "mean_Å": 2.92}}, "charge_e": -1.1, "volume_Å³": 20.3, "moment_μB": 0.0}, "jump_Å": 2.43, "neighbours_left_behind": 6, "other_atoms_that_moved_over_1_Å": ["Ta 1.8", "Ru 1.7", "Ru 1.6", "Ta 1.5"], "band": [[0.0, 0.0], [0.1, 0.12], [0.4, 0.63], [1.0, 0.77], [1.0, 0.66], [1.2, 1.25], [1.4, 1.76], [1.7, 1.49], [2.4, 1.26], [2.5, 1.15], [2.4, 1.61]], "band's_warnings": ["neb_end_point"], "other_bands'_tops_eV": ["2.77 (unfinished)", "2.99 (unfinished)", "3.62 (unfinished)", "3.76 (unfinished)", "3.79 (unfinished)", "4.32 (unfinished)"], "moved_with_spin": false, "rise_in_the_cell's_pressure_from_start_to_top_GPa": 0.47}}, {"cell": 2, "took_the_site_of_a_host_atom": "Ta", "solution_energy_eV": {"r²SCAN": -0.01, "PBEsol": 0.0, "RPBE": 0.05}, "barrier_eV": {"r²SCAN": 2.36, "PBEsol": 2.36, "RPBE": 2.2}, "top_over_the_element_eV": {"r²SCAN": 2.35, "PBEsol": 2.35, "RPBE": 2.26}, "end_over_start_eV": {"r²SCAN": 1.69, "PBEsol": 1.6, "RPBE": 1.51}, "log10_of_the_hop's_rate_per_s": {"100 °C": {"r²SCAN": -19.0, "PBEsol": -18.9, "RPBE": -16.8, "spread": 2.2}, "400 °C": {"r²SCAN": -4.6, "PBEsol": -4.5, "RPBE": -3.3, "spread": 1.3}}, "in_r²SCAN": {"start's_distance_from_the_void_Å": 1.6, "at_the_start": {"neighbours": {"Ru": {"count": 6, "shortest_Å": 2.65, "mean_Å": 2.93}, "Ta": {"count": 7, "shortest_Å": 2.62, "mean_Å": 2.98}}, "charge_e": -0.64, "volume_Å³": 19.6, "moment_μB": 0.0, "atoms_near": "Ta 0.97 -1.18 -2.13; Ru -1.18 0.71 2.26; Ta -2.68 -0.33 0.39; Ta 2.54 0.98 -0.58; Ru -0.63 0.71 -2.66; Ru 0.88 2.29 1.46; Ta 0.34 2.70 -1.05; Ru 2.41 -1.61 0.45; Ta -0.67 -1.87 2.40; Ru -2.26 1.98 -0.90; Ru -1.57 -1.90 -2.05; Ta 1.63 0.14 2.76; Ta 0.36 -3.44 -0.25; Ru -2.03 -2.89 0.46"}, "host_atoms_displaced_over_1_Å_at_the_start": {"Ru": 1, "Ta": 2}, "rise_in_the_cell's_pressure_on_insertion_GPa": 2.17, "estimated_change_at_a_relaxed_volume_eV": {"solution_energy": -0.11, "barrier": -0.07}, "at_the_top": {"neighbours": {"Ru": {"count": 4, "shortest_Å": 2.52, "mean_Å": 2.92}, "Ta": {"count": 8, "shortest_Å": 2.48, "mean_Å": 3.03}}, "charge_e": -0.87, "volume_Å³": 21.0, "moment_μB": 0.0, "atoms_near": "Ta -1.79 -1.14 -1.29; Ru 1.68 1.85 0.30; Ta -0.01 -2.45 1.17; Ta 2.15 -0.42 1.75; Ru -0.75 2.74 -0.02; Ta 1.06 -1.32 -2.35; Ta 0.75 1.94 -2.22; Ru -0.78 -0.37 3.04; Ru -1.83 1.41 -2.17; Ta -1.83 1.85 2.13; Ta -2.59 -1.38 1.73; Ru 0.60 1.82 2.88; Ru 2.82 -2.10 -0.62; Ta 3.13 0.56 -1.63"}, "moving_most_across_the_top": "the guest", "at_the_end": {"neighbours": {"Ru": {"count": 6, "shortest_Å": 2.6, "mean_Å": 2.87}, "Ta": {"count": 6, "shortest_Å": 2.57, "mean_Å": 2.89}}, "charge_e": -0.8, "volume_Å³": 20.2, "moment_μB": 0.0}, "jump_Å": 2.28, "neighbours_left_behind": 6, "other_atoms_that_moved_over_1_Å": ["Ru 2.3", "Ta 1.1"], "band": [[0.0, 0.0], [0.2, 0.26], [0.5, 0.5], [0.6, 1.41], [0.7, 2.16], [0.6, 2.01], [0.9, 2.13], [1.5, 2.29], [2.1, 1.9], [2.2, 1.66], [2.3, 1.55]], "other_bands'_tops_eV": ["2.59", "4.19 (unfinished)", "6.86 (unfinished)"], "moved_with_spin": false, "rise_in_the_cell's_pressure_from_start_to_top_GPa": 0.62}}, {"cell": 2, "took_the_site_of_a_host_atom": "Ru", "solution_energy_eV": {"r²SCAN": -0.17, "PBEsol": -0.13, "RPBE": -0.11}, "barrier_eV": {"r²SCAN": 2.21, "PBEsol": 2.15, "RPBE": 1.97}, "top_over_the_element_eV": {"r²SCAN": 2.04, "PBEsol": 2.02, "RPBE": 1.86}, "end_over_start_eV": {"r²SCAN": 1.78, "PBEsol": 1.81, "RPBE": 1.66}, "log10_of_the_hop's_rate_per_s": {"100 °C": {"r²SCAN": -16.9, "PBEsol": -16.1, "RPBE": -13.7, "spread": 3.2}, "400 °C": {"r²SCAN": -3.4, "PBEsol": -2.9, "RPBE": -1.6, "spread": 1.8}}, "in_r²SCAN": {"start's_distance_from_the_void_Å": 3.2, "at_the_start": {"neighbours": {"Ru": {"count": 7, "shortest_Å": 2.47, "mean_Å": 2.8}, "Ta": {"count": 6, "shortest_Å": 2.65, "mean_Å": 3.02}}, "charge_e": -0.27, "volume_Å³": 17.2, "moment_μB": 0.0, "atoms_near": "Ru 2.27 -0.93 0.29; Ru -2.42 -0.95 0.14; Ru -0.85 -1.28 -2.11; Ta -0.47 2.60 -0.20; Ta -0.97 -0.58 2.43; Ru 0.22 -2.58 1.16; Ru 2.12 1.84 -0.61; Ru 0.09 1.42 -2.57; Ta 1.79 -0.59 -2.28; Ta 2.07 1.39 1.92; Ta -2.39 0.95 -1.88; Ru -0.66 2.01 2.44; Ta -2.94 1.31 1.40; Ru 1.38 -1.05 3.07"}, "host_atoms_displaced_over_1_Å_at_the_start": {"Ru": 2, "Ta": 2}, "rise_in_the_cell's_pressure_on_insertion_GPa": 2.3, "estimated_change_at_a_relaxed_volume_eV": {"solution_energy": -0.12, "barrier": -0.12}, "at_the_top": {"neighbours": {"Ru": {"count": 5, "shortest_Å": 2.37, "mean_Å": 2.53}, "Ta": {"count": 4, "shortest_Å": 2.61, "mean_Å": 2.92}}, "charge_e": -0.27, "volume_Å³": 17.4, "moment_μB": 0.0, "atoms_near": "Ru -0.75 0.11 -2.25; Ru 0.74 -1.40 1.84; Ru -2.29 0.98 0.22; Ru 2.36 0.57 0.69; Ta -0.38 1.16 2.31; Ta -0.26 -2.47 -1.06; Ru 2.07 -1.81 -0.54; Ta 2.06 0.81 -1.92; Ru -2.70 -1.47 -1.55; Ta -0.10 3.44 0.15"}, "moving_most_across_the_top": "the guest", "at_the_end": {"neighbours": {"Ru": {"count": 6, "shortest_Å": 2.47, "mean_Å": 2.7}, "Ta": {"count": 5, "shortest_Å": 2.59, "mean_Å": 2.91}}, "charge_e": -0.4, "volume_Å³": 17.6, "moment_μB": 0.0}, "jump_Å": 2.1, "neighbours_left_behind": 7, "other_atoms_that_moved_over_1_Å": ["Ta 1.0"], "band": [[0.0, 0.0], [0.3, 0.14], [0.4, 0.11], [0.4, 0.23], [0.5, 0.24], [0.6, 0.48], [0.9, 1.56], [1.4, 2.08], [1.9, 1.88], [2.1, 1.67]], "other_bands'_tops_eV": ["2.08", "2.14", "2.47 (unfinished)", "2.52 (unfinished)"], "moved_with_spin": false, "rise_in_the_cell's_pressure_from_start_to_top_GPa": 1.04}}, {"cell": 3, "solution_energy_eV": {"r²SCAN": 0.5, "PBEsol": 0.54, "RPBE": 0.5}, "barrier_eV": {"r²SCAN": 0.74, "PBEsol": 0.81, "RPBE": 0.68}, "top_over_the_element_eV": {"r²SCAN": 1.25, "PBEsol": 1.34, "RPBE": 1.18}, "end_over_start_eV": {"r²SCAN": 0.67, "PBEsol": 0.72, "RPBE": 0.61}, "log10_of_the_hop's_rate_per_s": {"100 °C": {"r²SCAN": 2.8, "PBEsol": 2.0, "RPBE": 3.7, "spread": 1.7}, "400 °C": {"r²SCAN": 7.6, "PBEsol": 7.1, "RPBE": 8.1, "spread": 1.0}}, "in_r²SCAN": {"start's_distance_from_the_void_Å": 3.3, "at_the_start": {"neighbours": {"Ru": {"count": 6, "shortest_Å": 2.56, "mean_Å": 3.06}, "Ta": {"count": 7, "shortest_Å": 2.61, "mean_Å": 2.82}}, "charge_e": -0.95, "volume_Å³": 19.4, "moment_μB": 0.0, "atoms_near": "Ru -0.15 0.52 -2.50; Ru -1.52 1.63 1.28; Ta 0.32 -0.50 2.55; Ta 0.90 2.51 -0.35; Ta 1.62 -1.37 -1.76; Ta -1.30 -2.29 0.86; Ta 2.65 0.15 0.85; Ta -2.59 0.33 -0.99; Ru 1.25 1.97 2.23; Ru 1.79 -2.55 0.89; Ta -1.43 -2.12 -2.09; Ru 2.68 1.13 -1.63; Ru -1.38 2.79 -1.41"}, "host_atoms_displaced_over_1_Å_at_the_start": {"Ru": 1}, "rise_in_the_cell's_pressure_on_insertion_GPa": 2.0, "estimated_change_at_a_relaxed_volume_eV": {"solution_energy": -0.08, "barrier": -0.08}, "at_the_top": {"neighbours": {"Ru": {"count": 4, "shortest_Å": 2.73, "mean_Å": 2.95}, "Ta": {"count": 8, "shortest_Å": 2.39, "mean_Å": 2.88}}, "charge_e": -1.06, "volume_Å³": 19.5, "moment_μB": 0.0, "atoms_near": "Ta 0.75 -2.19 0.62; Ta -0.94 1.62 -1.56; Ta 0.25 -1.33 -2.30; Ta 2.20 0.20 1.51; Ru 0.35 2.51 1.03; Ru -2.23 1.33 0.96; Ta -0.52 0.39 2.71; Ru -1.78 -2.31 -0.78; Ru 1.61 1.18 -2.59; Ta -3.22 -0.32 -0.77; Ta 3.04 -0.58 -1.31; Ta -2.40 -1.59 1.83"}, "moving_most_across_the_top": "the guest", "at_the_end": {"neighbours": {"Ru": {"count": 3, "shortest_Å": 2.64, "mean_Å": 2.78}, "Ta": {"count": 7, "shortest_Å": 2.38, "mean_Å": 2.73}}, "charge_e": -1.06, "volume_Å³": 19.4, "moment_μB": 0.0}, "jump_Å": 2.59, "neighbours_left_behind": 8, "other_atoms_that_moved_over_1_Å": ["Ru 1.0"], "band": [[0.0, 0.0], [0.1, 0.01], [0.2, 0.1], [0.4, 0.25], [0.7, 0.48], [1.2, 0.63], [1.4, 0.5], [1.5, 0.51], [2.0, 0.73], [2.4, 0.62], [2.6, 0.55]], "other_bands'_tops_eV": ["0.81", "1.13 (unfinished)", "1.13 (unfinished)", "2.16 (unfinished)"], "moved_with_spin": false, "rise_in_the_cell's_pressure_from_start_to_top_GPa": 0.86}}, {"cell": 3, "solution_energy_eV": {"r²SCAN": 0.98, "PBEsol": 1.02, "RPBE": 0.9}, "barrier_eV": {"r²SCAN": 0.57, "PBEsol": 0.5, "RPBE": 0.55}, "top_over_the_element_eV": {"r²SCAN": 1.55, "PBEsol": 1.52, "RPBE": 1.45}, "end_over_start_eV": {"r²SCAN": 0.0, "PBEsol": -0.14, "RPBE": -0.01}, "log10_of_the_hop's_rate_per_s": {"100 °C": {"r²SCAN": 5.1, "PBEsol": 6.1, "RPBE": 5.5, "spread": 1.0}, "400 °C": {"r²SCAN": 8.8, "PBEsol": 9.4, "RPBE": 9.0, "spread": 0.6}}, "in_r²SCAN": {"start's_distance_from_the_void_Å": 0.7, "at_the_start": {"neighbours": {"Ru": {"count": 5, "shortest_Å": 2.42, "mean_Å": 2.63}, "Ta": {"count": 6, "shortest_Å": 2.6, "mean_Å": 2.85}}, "charge_e": -0.54, "volume_Å³": 17.0, "moment_μB": 0.0, "atoms_near": "Ru -1.30 1.40 1.49; Ru 2.06 -1.43 0.22; Ru -0.80 0.10 -2.39; Ta 0.02 2.50 -0.72; Ta 0.79 -0.32 2.47; Ta -0.12 -2.22 -1.45; Ru 2.04 0.44 -1.86; Ta -2.77 -0.31 -0.60; Ru -0.30 -2.62 1.16; Ta 2.66 1.51 0.45; Ta -2.00 -1.02 2.39"}, "host_atoms_displaced_over_1_Å_at_the_start": {"Ru": 1}, "rise_in_the_cell's_pressure_on_insertion_GPa": 2.63, "estimated_change_at_a_relaxed_volume_eV": {"solution_energy": -0.14, "barrier": 0.01}, "at_the_top": {"neighbours": {"Ru": {"count": 6, "shortest_Å": 2.47, "mean_Å": 2.75}, "Ta": {"count": 6, "shortest_Å": 2.47, "mean_Å": 3.08}}, "charge_e": -0.24, "volume_Å³": 17.4, "moment_μB": 0.0, "atoms_near": "Ru -2.20 -0.43 -1.03; Ta 0.15 2.39 0.62; Ru 2.39 0.28 -0.74; Ta -0.52 -2.52 0.05; Ru -0.78 0.55 2.45; Ru 1.87 -1.61 1.24; Ru 0.76 1.78 -2.20; Ta -1.71 2.22 -1.50; Ru -2.59 1.66 0.83; Ta -2.79 -1.23 1.26; Ta 1.59 -0.92 -2.82; Ta 2.85 1.41 1.69"}, "moving_most_across_the_top": "the guest", "at_the_end": {"neighbours": {"Ru": {"count": 7, "shortest_Å": 2.43, "mean_Å": 2.79}, "Ta": {"count": 5, "shortest_Å": 2.6, "mean_Å": 2.87}}, "charge_e": -0.42, "volume_Å³": 17.2, "moment_μB": 0.0}, "jump_Å": 2.01, "neighbours_left_behind": 5, "other_atoms_that_moved_over_1_Å": ["Ru 1.7", "Ru 1.3", "Ta 1.2"], "band": [[0.0, 0.0], [0.1, 0.11], [0.2, 0.17], [0.5, 0.28], [0.8, 0.35], [1.2], [1.5, 0.42], [1.9, -0.03], [2.0, -0.21]], "other_bands'_tops_eV": ["0.46", "0.88 (unfinished)", "1.08 (unfinished)", "1.31 (unfinished)", "1.31 (unfinished)"], "moved_with_spin": false, "rise_in_the_cell's_pressure_from_start_to_top_GPa": -0.09}}], "run_times": ["a search for paths on the learned potential PET-MAD-S 1.6 (101 atoms): 3,176 s on 16 vCPUs (Intel Xeon).", "r²SCAN relaxations and elastic bands in our DFT code, for a guest in a void, 15 runs (101 atoms): 52 to 178 s each on one H100.", "searches for saddles and their ends with a learned potential, and not DFT, 7 runs (101 atoms): 64 to 163 s each on one shared H100.", "searches for lower electronic states, and single points in r²SCAN, PBEsol and RPBE, in our DFT code, 6 runs (101 atoms): 148 to 196 s each on one H100.", "a search for paths on the learned potential PET-MAD-S 1.6 (101 atoms): 1,334 s on 4 vCPUs (AMD EPYC).", "r²SCAN relaxation of an element's crystal in our DFT code (2 atoms): 13 s on 8 vCPUs (AMD EPYC).", "PBEsol relaxation of an element's crystal in our DFT code (2 atoms): 9 s on 8 vCPUs (AMD EPYC).", "RPBE relaxation of an element's crystal in our DFT code (2 atoms): 10 s on 8 vCPUs (AMD EPYC).", "searches for lower electronic states, and single points in r²SCAN, PBEsol and RPBE, in our DFT code, 3 runs (100 atoms): 46 to 56 s each on one H200."]}